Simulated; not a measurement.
{"material": "amorphous SiO₂/largely crystalline HfO₂ with an oxide layer of 75% Ga and 25% Be", "family": "dipole layers between amorphous silica and largely crystalline hafnia", "design": {"dopant": "Be", "codopant": "Ga", "share": 75}, "added_cations_1e14_per_cm2": {"Be": 1.81, "Ga": 5.44}, "method": "Learned potentials made this structure. NEP89 quenched the two films, and PET-MAD relaxed them, and then, with every mass set to 25 u, melted the middle of the stack at 5000 K, held it at 3200 K for 4.5 ps, cooled it to 1400 K in 9 ps and then to 100 K, and relaxed it. r²SCAN at 500 eV (PAW, Γ point, dipole correction) then relaxed it for up to 12 steps, towards 0.12 eV/Å. Atoms tagged 0 stayed where the potentials put them, and those tagged 2 moved as one body. The undoped stacks' and crystalline oxides' values were calculated beforehand in the DFT code, with the same PAW files. A threshold shift is the vacuum step of a blank, which is the same stack with a layer of HfO₂, less this stack's.", "check_against_measurements": "This method missed its check: for six elements, differences between mean shifts were 0.32 V off, where 0.25 was allowed and predicting no change gives 0.44. That supports a large change's direction, and not its size. The other quantities are unchecked. No measured shift was compared for Be. No measured shift was compared for Ga.", "limits": "There is no silicon channel, gate metal or fixed charge, and the layer was put at the interface by hand. The potentials have no explicit long-range electrostatics. PET-MAD's energies favour large dipoles more than r²SCAN's do, so it probably exaggerates differences between layers. The slab's free faces can set its gap. The melt's height is fixed by an assumed volume for each oxide, which the added thickness mostly repeats.", "note": "This is one small glass. Its step scatters from glass to glass by 0.6 to 1.2 V, depending on the layer, so only the mean of many is a prediction. A state's shares are as the DFT code divides it among the atoms, and another division would give other shares.", "zero_of_the_shifts": "The blank only adds HfO₂ to HfO₂, which should shift nothing, yet its vacuum step lies 0.26 ± 0.05 V from that of the stack with no layer, for an unknown cause. So the zero of these shifts is unsure by about that much, and those from the blank were mostly more negative than the measured ones.", "threshold_shift_of_all_cells_V": {"mean": 0.163, "standard_error": 0.08, "cells": 128, "mean_from_the_stack_with_no_layer": 0.428}, "r2SCAN": {"vacuum_step_hafnia_less_silica_eV": -1.07, "slab_gap_eV": 3.907, "highest_filled_state_shares": {"O": 0.95, "Si": 0.0, "Hf": 0.05, "Ga": 0.0, "Be": 0.0}, "lowest_empty_state_shares": {"O": 0.54, "Si": 0.05, "Hf": 0.04, "Ga": 0.35, "Be": 0.02}, "threshold_shift_V": -0.196, "largest_force_left_eV_per_angstrom": 0.092, "dopants": {"Be": {"effective_coordination_number": 3.82, "oxygen_bond_angstrom": 1.647, "share_of_its_oxygens_on_Si": 0.67, "share_of_its_oxygens_on_Hf": 0.33}, "Ga": {"effective_coordination_number": 4.04, "oxygen_bond_angstrom": 1.855, "share_of_its_oxygens_on_Si": 0.5, "share_of_its_oxygens_on_Hf": 0.4}}, "Si_O_Si_bridges": 40, "oxygens_on_one_Si": 16, "O_O_bonds": 0}, "structure_from_the_learned_potentials": {"cell_angstrom": [10.5, 10.5, 28.0], "elements": "O O Si O O O O O O Si Si O Si Si Si O O O Si O O O Si O O O Si Si O O Si O O O Si O Si O O Si O O O O O Si O Si O Si Si O O Si Si Si O O O O O Si O O O O Si Si O O O O Hf O O Hf Hf O O Hf O O O Hf O O O O O O O O O Hf O O O Hf Hf O O Hf O Hf O O Hf O Hf O Hf O O O Hf O Hf Hf O O O O O Hf Hf O Hf Hf Hf Hf O O O O O O Hf O O O O Hf O O O O O O O Ga O Be O Ga O O O Ga Ga Ga Be O Ga", "tags": "0111101110000010111110111110000101101110001000100110001101101110110101012112212111112221121122221122211112222121211112222211211211111122112222221111111111111111111", "positions_angstrom": [[4.499, 5.243, 7.945], [1.762, 2.088, 9.574], [3.644, 5.724, 15.446], [8.491, 9.748, 14.59], [4.514, 7.152, 12.528], [5.368, 9.921, 7.775], [0.084, 5.559, 14.179], [0.623, 10.125, 9.822], [0.334, 6.23, 9.721], [0.792, 3.009, 8.596], [7.914, 2.068, 6.321], [8.447, 5.785, 8.454], [2.76, 0.124, 5.581], [0.438, 2.083, 5.811], [9.53, 5.27, 9.604], [2.792, 8.955, 5.167], [2.798, 5.547, 9.963], [7.504, 0.483, 12.518], [1.56, 6.177, 10.801], [8.666, 5.77, 10.901], [8.901, 0.692, 10.513], [0.823, 3.657, 5.426], [5.679, 6.602, 11.613], [6.319, 0.873, 9.819], [9.05, 8.51, 10.422], [9.463, 3.761, 12.74], [4.351, 3.091, 14.385], [3.788, 9.513, 7.968], [1.086, 4.467, 7.877], [6.609, 2.054, 5.316], [2.963, 7.455, 5.998], [5.223, 6.445, 10.076], [4.731, 3.863, 5.691], [3.382, 4.406, 14.576], [4.302, 5.242, 9.532], [4.02, 1.155, 5.162], [5.704, 3.644, 11.615], [1.811, 7.6, 11.476], [9.934, 1.185, 14.012], [8.201, 5.135, 6.998], [9.337, 1.757, 5.568], [6.716, 5.608, 6.428], [1.281, 3.196, 13.842], [8.079, 3.522, 7.025], [2.84, 0.066, 7.2], [6.01, 0.874, 8.191], [7.052, 2.753, 11.36], [5.057, 2.26, 5.849], [9.622, 5.495, 6.227], [0.43, 4.336, 13.122], [7.425, 1.179, 11.02], [3.342, 8.028, 7.475], [1.396, 0.926, 5.121], [5.08, 5.308, 6.416], [2.019, 0.493, 10.036], [8.453, 7.318, 11.346], [7.493, 1.018, 7.512], [2.249, 0.431, 11.624], [6.167, 5.112, 12.143], [1.676, 6.366, 6.015], [4.825, 3.853, 10.262], [8.364, 0.753, 13.919], [9.985, 3.665, 9.469], [4.261, 6.503, 5.618], [3.263, 10.036, 9.451], [1.193, 5.008, 11.878], [0.707, 5.04, 6.364], [9.854, 9.877, 10.805], [0.707, 1.94, 7.393], [4.898, 2.975, 12.86], [5.08, 1.998, 7.462], [6.893, 7.645, 11.565], [9.03, 4.826, 21.34], [5.474, 10.281, 19.172], [7.138, 7.737, 16.554], [3.778, 2.239, 22.446], [7.278, 2.24, 22.448], [2.538, 6.836, 15.087], [5.528, 6.188, 22.821], [2.019, 9.215, 17.469], [2.108, 10.374, 19.096], [5.662, 7.564, 18.775], [0.56, 7.885, 17.014], [9.033, 8.912, 16.663], [0.274, 8.962, 21.064], [9.031, 3.384, 22.87], [3.778, 8.962, 21.061], [3.688, 5.306, 17.051], [5.794, 2.242, 18.586], [3.782, 6.24, 20.862], [6.994, 5.129, 17.135], [0.71, 2.429, 16.703], [7.273, 8.96, 21.063], [9.023, 10.074, 21.348], [7.276, 6.242, 20.862], [9.024, 0.94, 22.82], [2.064, 5.108, 19.214], [0.252, 6.516, 18.719], [5.526, 10.078, 21.35], [7.283, 3.711, 21.054], [2.027, 3.381, 22.864], [0.049, 1.214, 18.672], [3.645, 2.808, 17.41], [5.43, 3.823, 17.497], [9.07, 5.266, 19.243], [0.279, 6.242, 20.861], [5.531, 4.828, 21.339], [5.527, 0.943, 22.827], [0.275, 7.485, 22.45], [9.051, 10.343, 19.345], [3.777, 7.486, 22.45], [3.705, 8.062, 17.289], [9.022, 8.63, 22.875], [5.375, 5.042, 19.177], [1.074, 1.592, 14.96], [0.669, 5.354, 17.038], [7.408, 6.383, 18.722], [0.277, 2.238, 22.444], [2.026, 6.186, 22.817], [3.781, 3.71, 21.052], [2.027, 0.939, 22.817], [0.274, 0.991, 20.861], [10.39, 9.567, 12.381], [7.432, 0.964, 18.779], [7.273, 7.486, 22.452], [3.987, 0.079, 17.126], [1.912, 3.776, 17.671], [2.026, 10.073, 21.345], [5.563, 9.086, 17.356], [3.75, 6.63, 18.796], [1.979, 7.645, 19.054], [8.892, 2.246, 18.443], [1.81, 2.353, 19.052], [9.687, 7.674, 15.052], [3.784, 0.991, 20.863], [2.026, 8.629, 22.873], [3.788, 1.244, 18.757], [10.42, 10.313, 17.216], [7.274, 0.992, 20.864], [0.279, 3.711, 21.05], [5.524, 8.632, 22.879], [2.03, 4.825, 21.339], [9.027, 6.188, 22.819], [5.529, 3.386, 22.865], [7.372, 10.175, 17.216], [5.061, 6.455, 15.088], [5.506, 3.426, 15.482], [1.897, 10.309, 15.663], [3.083, 9.308, 13.618], [3.678, 10.476, 15.102], [7.622, 2.08, 14.551], [9.422, 8.729, 13.663], [8.974, 7.648, 18.36], [1.865, 9.244, 12.245], [5.109, 9.279, 15.207], [9.057, 7.421, 12.837], [3.43, 1.762, 14.681], [6.822, 6.193, 15.631], [0.742, 6.595, 15.602], [4.323, 8.034, 14.056], [9.236, 6.427, 14.042], [7.962, 5.447, 14.436], [8.139, 3.678, 13.926]]}, "structure_after_r2SCAN": {"cell_angstrom": [10.5, 10.5, 28.0], "elements": "O O Si O O O O O O Si Si O Si Si Si O O O Si O O O Si O O O Si Si O O Si O O O Si O Si O O Si O O O O O Si O Si O Si Si O O Si Si Si O O O O O Si O O O O Si Si O O O O Hf O O Hf Hf O O Hf O O O Hf O O O O O O O O O Hf O O O Hf Hf O O Hf O Hf O O Hf O Hf O Hf O O O Hf O Hf Hf O O O O O Hf Hf O Hf Hf Hf Hf O O O O O O Hf O O O O Hf O O O O O O O Ga O Be O Ga O O O Ga Ga Ga Be O Ga", "tags": "0111101110000010111110111110000101101110001000100110001101101110110101012112212111112221121122221122211112222121211112222211211211111122112222221111111111111111111", "positions_angstrom": [[4.499, 5.243, 7.945], [1.834, 2.158, 9.547], [3.512, 6.039, 15.311], [8.425, 10.014, 14.539], [4.692, 7.498, 12.433], [5.368, 9.921, 7.775], [-0.1, 5.818, 14.095], [0.648, 10.282, 9.786], [0.346, 6.342, 9.568], [0.792, 3.009, 8.596], [7.914, 2.068, 6.321], [8.447, 5.785, 8.454], [2.76, 0.124, 5.581], [0.438, 2.083, 5.811], [9.57, 5.331, 9.579], [2.792, 8.955, 5.167], [2.733, 5.596, 9.953], [7.441, 0.723, 12.491], [1.506, 6.316, 10.72], [8.783, 5.913, 10.895], [8.895, 0.812, 10.499], [0.823, 3.657, 5.426], [5.712, 6.82, 11.433], [6.304, 0.927, 9.812], [9.181, 8.634, 10.326], [9.318, 3.94, 12.762], [4.348, 3.374, 14.312], [3.788, 9.513, 7.968], [1.086, 4.467, 7.877], [6.609, 2.054, 5.316], [2.963, 7.455, 5.998], [5.08, 6.605, 9.977], [4.731, 3.863, 5.691], [3.418, 4.72, 14.396], [4.233, 5.325, 9.508], [4.02, 1.155, 5.162], [5.752, 3.833, 11.539], [1.793, 7.741, 11.383], [9.885, 1.428, 13.915], [8.201, 5.135, 6.998], [9.337, 1.757, 5.568], [6.716, 5.608, 6.428], [1.2, 3.52, 13.834], [8.079, 3.522, 7.025], [2.84, 0.066, 7.2], [6.01, 0.874, 8.191], [7.068, 2.929, 11.2], [5.057, 2.26, 5.849], [9.622, 5.495, 6.227], [0.274, 4.58, 13.08], [7.418, 1.336, 10.965], [3.342, 8.028, 7.475], [1.396, 0.926, 5.121], [5.08, 5.308, 6.416], [2.074, 0.572, 10.02], [8.489, 7.478, 11.215], [7.493, 1.018, 7.512], [2.289, 0.523, 11.608], [6.199, 5.338, 11.983], [1.676, 6.366, 6.015], [4.785, 3.974, 10.251], [8.312, 1.014, 13.871], [10.009, 3.71, 9.486], [4.261, 6.503, 5.618], [3.284, 10.067, 9.449], [1.019, 5.202, 11.804], [0.707, 5.04, 6.364], [9.888, 10.026, 10.769], [0.707, 1.94, 7.393], [5.02, 3.195, 12.842], [5.08, 1.998, 7.462], [6.927, 7.82, 11.154], [8.887, 5.219, 21.245], [5.334, 10.643, 19.074], [7.022, 8.036, 16.509], [3.636, 2.632, 22.35], [7.136, 2.633, 22.352], [2.318, 7.033, 14.99], [5.385, 6.582, 22.725], [1.875, 9.53, 17.37], [1.983, 10.743, 18.974], [5.525, 7.928, 18.698], [0.426, 8.178, 16.92], [8.92, 9.226, 16.583], [0.132, 9.356, 20.969], [8.888, 3.777, 22.774], [3.635, 9.355, 20.966], [3.565, 5.621, 16.922], [5.666, 2.599, 18.52], [3.64, 6.633, 20.767], [6.869, 5.45, 17.088], [0.63, 2.688, 16.628], [7.13, 9.354, 20.967], [8.88, 10.468, 21.252], [7.134, 6.635, 20.767], [8.881, 1.333, 22.725], [1.937, 5.484, 19.109], [0.118, 6.855, 18.631], [5.383, 10.472, 21.255], [7.14, 4.105, 20.959], [1.885, 3.775, 22.768], [-0.068, 1.56, 18.561], [3.51, 3.139, 17.344], [5.286, 4.173, 17.44], [8.926, 5.636, 19.154], [0.136, 6.636, 20.765], [5.388, 5.221, 21.244], [5.384, 1.336, 22.731], [0.132, 7.878, 22.355], [8.927, 10.724, 19.251], [3.634, 7.879, 22.355], [3.587, 8.394, 17.164], [8.88, 9.023, 22.779], [5.202, 5.41, 19.087], [1.005, 1.877, 14.879], [0.463, 5.628, 16.978], [7.281, 6.764, 18.632], [0.134, 2.632, 22.349], [1.883, 6.58, 22.721], [3.638, 4.104, 20.957], [1.884, 1.333, 22.722], [0.132, 1.384, 20.766], [10.386, 9.719, 12.357], [7.321, 1.337, 18.676], [7.13, 7.879, 22.356], [3.882, 0.416, 17.014], [1.77, 4.101, 17.601], [1.883, 10.467, 21.25], [5.45, 9.441, 17.283], [3.617, 6.983, 18.686], [1.848, 8.015, 18.948], [8.775, 2.59, 18.28], [1.643, 2.743, 19.003], [9.533, 7.916, 14.99], [3.641, 1.384, 20.768], [1.883, 9.022, 22.778], [3.676, 1.571, 18.654], [10.334, 10.602, 17.135], [7.131, 1.385, 20.768], [0.136, 4.105, 20.955], [5.381, 9.026, 22.784], [1.887, 5.219, 21.244], [8.884, 6.582, 22.723], [5.386, 3.779, 22.77], [7.268, 10.496, 17.151], [4.93, 6.829, 15.028], [5.469, 3.723, 15.44], [1.817, 10.592, 15.53], [3.08, 9.457, 13.608], [3.607, 10.756, 15.005], [7.576, 2.307, 14.566], [9.323, 8.958, 13.609], [8.853, 8.017, 18.311], [1.864, 9.349, 12.235], [5.15, 9.684, 15.118], [8.85, 7.68, 12.78], [3.393, 2.061, 14.58], [6.682, 6.494, 15.588], [0.573, 6.842, 15.531], [4.53, 8.41, 13.93], [9.062, 6.681, 13.978], [7.803, 5.715, 14.398], [8.016, 3.938, 13.977]]}, "run_times": ["melt and quench of 2 cells with the learned potential PET-MAD, 64 runs (163 atoms): 2,956 to 6,486 s each on 4 vCPUs (AMD EPYC).", "r²SCAN relaxation, 128 runs (163 atoms): 114 to 1,093 s each on 16 vCPUs (AMD EPYC, Intel Xeon).", "HSE06 single point, 4 runs (163 atoms): 380 to 1,127 s each on 16 vCPUs (AMD EPYC, Intel Xeon)."]}